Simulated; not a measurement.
{"formula": "SrPtAgGa2", "space_group": "P4/nmm", "property": "optical response and colour of a metal", "method": {"name": "r²SCAN", "program": "dft", "known_error": "In our tests on 21 metals, its reflectance near 633 nm missed the measured one by 4 percentage points in the median, but by 19 to 28 in copper, TiN and AuAl₂, and in an earlier test by 38 in VN."}, "notes": ["The spectrum is that of independent particles, without local fields or spin–orbit coupling. The free electrons' damping isn't calculated, but taken as 0.1 eV. The transitions between bands are smeared by 0.1 eV, and their lifetimes, which would smooth peaks and dips, are left out.", "A reflectance is a flat surface's at normal incidence, and the colour is that of its mirror reflection in daylight. They and ε are means over polarisations. The film is free-standing and has that mean ε, and the sunlight is AM1.5G. The sphere is far smaller than the wavelength, and a value for a range is a mean over photon energy.", "r²SCAN puts the filled d bands of Ag too high, so any transitions from them begin too low, in a true metal by some tenths of an eV.", "The lowest plasmon is taken as the first energy at which ε₁ rises through zero with an ε₂ under 2, or under 5 if that zero is sharp. The strongest peak of energy loss can lie far higher. Over 8 eV ε₁ often grazes zero, so the plasmon can be many eV wide, and another zero could have counted. Its energy hasn't been tested against measurement."], "structure": {"origin_choice": 2, "cell": {"a": 4.467, "c": 10.399}, "sites": [["Sr", "2c", 0.25, 0.25, 0.257], ["Pt", "2c", 0.25, 0.25, 0.6208], ["Ag", "2a", 0.75, 0.25, 0], ["Ga", "2b", 0.75, 0.25, 0.5], ["Ga", "2c", 0.25, 0.25, 0.8604]], "relaxed_in": "r²SCAN", "starting_structure": "a calculated one from the Open Quantum Materials Database"}, "values": {"unscreened_plasma_energy_of_free_electrons_eV": 4.89, "least_unscreened_plasma_energy_over_polarisations_eV": 3.99, "polarisation_of_plasmon_and_onset": "across c", "lowest_plasmon_eV": 12.0, "interband_onset_eV": null, "reflectance_percent": {"450 nm": 65, "550 nm": 64, "633 nm": 67, "650 nm": 66}, "permittivity_at_633_nm": {"ε1": -11, "ε2": 14}, "interband_ε2": {"0.5 eV": 74, "0.75 eV": 53, "1 eV": 37, "1.25 eV": 29, "1.5 eV": 21, "2 eV": 13, "3 eV": 5.1, "5 eV": 4.9}, "plasmonic_quality_−ε1/ε2_at_633_nm": 0.79, "colour_CIELAB": {"L*": 85, "a*": 1, "b*": 1, "C*": 2}, "sunlight_absorbed_by_an_opaque_piece_percent": 31, "daylight_through_a_10_nm_film_percent": 33, "width_of_hyperbolic_range_eV": 0.0, "absorption_of_a_small_sphere_in_water_um2_per_um3": {"400 to 700 nm": 27, "700 to 1350 nm": 5.0}, "mean_interband_ε2_from_800_to_2500_nm": 41}, "ground_state": {"method": "r²SCAN", "program": "dft", "energy_above_hull_meV_per_atom": 10, "magnetic_order": "none"}, "notes_on_the_results": {"notes": ["The free electrons' plasma energy is 4.89 eV (5.3 across c and 4.0 along c). The plasmon is given for light polarised across c, where the crystal conducts best. That polarisation's ε₁ first rises through zero at 4.50 eV, but with an ε₂ of 4.6 that is too damped to count as a plasmon. With such a loss a zero counts only if its width is under a fifth of its energy, and this one's width is 3.77 eV. The lowest zero that is sharp, or has little loss, is the plasmon at 12.00 eV.", "For light polarised across c, the ε₂ of the transitions between bands is already over 1 at 0.3 eV, the lowest energy that is looked at, so no onset is given. A clear window, in which it stays under 1 just above the plasmon, is looked for only where the plasmon lies under 5 eV.", "At 633 nm, by axis, ε is −6.7 + 16i across c and −20 + 11i along c. Depending on the polarisation, it reflects 60% across c and 82% along c, a contrast of 22 points.", "The absorption of a small sphere of it in water has no strong, clear peak between 0.5 and 5 eV, but rises to 70 μm² per μm³ by 5 eV. The sphere's plasmon needs ε₁ near −3.5 and a small ε₂.", "From 5.14 eV to 5.33 eV, ε₁ is negative for one polarisation and positive for another, and that is the widest of several such stretches. But to count as hyperbolic it has to be larger in size than ε₂ in both, and no such range is 0.05 eV wide. Within that stretch it comes nearest at 5.24 eV, where ε is −0.06 + 4.9i across c and 0.34 + 4.7i along c."]}, "run_times": {"this_property": ["r²SCAN single point with independent-particle optics (10 atoms, 294 k-points, 147-point k-mesh for the optics, 158 bands, k·p interpolation between the k-points): 89 s on 4 vCPUs (AMD EPYC)."]}}